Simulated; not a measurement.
{"formula": "Cd8Te7Se", "space_group": "F-43m", "property": "point defect", "of": {"defect": "Mn on Cd's site", "site": ["Cd", "16e", 0.1254, 0.1254, 0.1254]}, "method": {"name": "r²SCAN+rVV10 supercell at one k-point, searched from several starting structures in PBEsol, corrected for its size, and set against HSE06's band edges, with the energies of the states that are stable or nearly so from a larger supercell of 128 atoms", "program": "VASP 6.6.1, with our DFT code for the band edges and the permittivity, and pydefect 0.10.1 for the correction", "known_error": "Twenty-nine levels of Ti to Cu, nearly all in tetrahedral semiconductors, were 0.2 eV from measured ones on average, but both in gaps of over 3.5 eV were 0.8 too high; formation energies were 0.5 eV off for Schottky and Frenkel pairs, nearly all in halides, and a like calculation of neutral oxygen vacancies was 0.8 eV off; those tests had no larger supercell."}, "notes": ["Where Mn has a partly filled d or f shell, its levels are less sure, since r²SCAN misplaces such a shell.", "The remaining notes are on the crystal's structure and ground state.", "Without spin–orbit coupling, a narrow gap in r²SCAN+rVV10 of a compound of Sb, Te, Hg or Tl can be too wide as well as too narrow.", "With spin–orbit coupling a gap in r²SCAN+rVV10 is usually too narrow, so it needn't be nearer the real one than the gap without."], "caution": "Some of these results are doubtful; see the notes after them.", "values": {"host_band_gap_eV": 1.4, "stable_charges": [0], "transition_levels": [], "formation_energy_with_fermi_level_at_valence_band_top_eV": {"0": 0.35}, "formation_energy_with_fermi_level_in_mid_gap_eV": 0.35, "growth_for_these_energies": {"favours_the_defect": "most", "chemical_potentials_from_elements_at_0_K_eV": {"Mn": -0.41, "Cd": 0.0}, "in_equilibrium_with": ["the phases into which the crystal would decompose, in its place", "solid CdTe from the Materials Project", "solid MnSe from the Materials Project"]}, "unpaired_electrons": {"0": 5}}, "structure": {"cell": {"a": 12.931}, "sites": [["Cd", "16e", 0.1254, 0.1254, 0.1254], ["Cd", "16e", 0.6201, 0.6201, 0.6201], ["Te", "4a", 0, 0, 0], ["Te", "24g", 0.5011, 0.25, 0.25], ["Se", "4b", 0.5, 0.5, 0.5]], "relaxed_in": "r²SCAN+rVV10", "starting_structure": "an ordered model of a disordered alloy, made by putting other elements into a structure from the Materials Project or the Crystallography Open Database and relaxing it with the learned potential PET-OMat"}, "ground_state": {"method": "r²SCAN+rVV10", "program": "our DFT code", "energy_above_hull_meV_per_atom": 7, "magnetic_order": "none"}, "notes_on_the_results": {"notes": ["Charges from +3 to −1 were calculated, in a supercell of 64 atoms whose images lie 12.9 Å apart. There, at one mean-value k-point, away from Γ, VASP relaxed 52 defect structures with PBEsol, and then, with r²SCAN+rVV10, the best at each charge that the defect held. A relaxation stops, often at its first step in the second functional, once it is predicted to gain under 4 meV more in the first or 8 meV in the second, and that gain is counted. One that runs out of steps may have up to 50 meV left. The size correction (after Kumagai and Oba) uses a static permittivity of 10.5. Each of two sites of Cd had its own search through the charges. The numbers here are for the site Cd1, on which the defect costs least in r²SCAN+rVV10, to within 0.05 eV, at a charge of 0.", "Aligned by the mean electrostatic potential, HSE06's valence-band top lies 0.22 eV below r²SCAN+rVV10's, and its conduction-band bottom 0.21 eV above r²SCAN+rVV10's, whose gap is 0.97 eV with the supercell's settings. These values leave out spin–orbit coupling, which narrows the ground state's gap by 0.25 eV. Unless it is said below, a deep level stays put while those edges move, so its depth changes by that edge's shift.", "With r²SCAN+rVV10, VASP also relaxed the states that are stable or nearly so in a larger supercell, of 128 atoms whose images lie 18.3 Å apart, and corrected them likewise. That changed their energies by 0.00 eV at 0. The results include those changes, while the structures and any other state's energy are the first cell's. Counting from the valence-band top, the first cell alone gave no level in the gap.", "The defect is neutral at every Fermi level, with no level in the gap.", "At a charge of 0, with five unpaired electrons and 97% of the atoms' spin on one Mn, it has 4 Te at 2.72 Å, where Cd had 4 Te at 2.81 Å.", "These energies put the crystal 7 meV per atom above its competing phases of other formulas, which is within the functional's error, so it is taken as level with them, which narrows the chemical potentials' range or fixes them.", "The levels on the other site are only for information, and are from r²SCAN+rVV10's energies in the first supercell, counted from HSE06's valence-band top. On Cd2 it costs 0.01 eV less in mid-gap, and has no level in the gap.", "These numbers aren't settled, and are only for information. With the Fermi level at the valence-band top, the formation energy came out at 3.19 eV at a charge of +3.", "With the Fermi level at the valence-band top, the formation energy is 5.37 eV at a charge of −1. By these runs that charge is never stable, and in a larger cell the defect may not keep it.", "Elemental Mn is taken as antiferromagnetic, body-centred cubic δ-Mn. That came out below α-Mn, the real form at room temperature, in the collinear magnetic orders that we calculated.", "Places off the site weren't searched at a charge of +3, and so small an ion may lie lower at one. Only the nearest neighbours are listed, so longer bonds may be left out. An element's sites are numbered in the order in which the structure lists them.", "The remaining notes are on the crystal's structure and ground state.", "The ground state's band edges weren't searched for again with spin–orbit coupling, so its gap with that may be too wide."]}, "run_times": {"this_property": ["Our DFT code, r²SCAN single point, 2 runs (16 atoms): 13 s (16 k-points) and 24 s (4×4×4 k-mesh) on 4 vCPUs (AMD EPYC).", "Our DFT code, r²SCAN single point with band energies, 3 runs (16 atoms): from 15 s (16 k-points, bands at 2 k-points) to 37 s (16 k-points, bands at 22 k-points) on 4 vCPUs (AMD EPYC), summing to 67 s.", "Our DFT code, HSE06 single point with band energies (16 atoms, 3×3×3 k-mesh, bands at 1 k-point): 1.8 min on 16 vCPUs (AMD EPYC).", "Our DFT code, r²SCAN DFPT Γ-point phonons, permittivity and Born charges with their ground state (16 atoms, 4×4×4 k-mesh, 6×6×6 k-mesh for the density and further k-points of its own for the field's response): 3.1 min on 16 vCPUs (AMD EPYC).", "pydefect, finite-size charge corrections, 51 runs: 2 to 4 s each on 4 vCPUs, summing to 2.1 min.", "Its runs, timed or not, include those on the perfect crystal, and any on an element, but not those behind its hull of competing phases."]}}